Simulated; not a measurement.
{"formula": "TiO2", "space_group": "Pbca", "property": "a calculation that gave no result", "of": {"calculation": "a search for hops in a learned potential", "settings": {"ion": "O", "by": "interstitial"}}, "method": {"name": "a search for hops in a learned potential, for the crystal as relaxed in r²SCAN", "program": "UPET 0.3.1, and the DFT code"}, "notes": ["The remaining notes are on the crystal's structure and ground state.", "The gap in r²SCAN is typically 20 to 30% too narrow, by our tests."], "structure": {"cell": {"a": 5.135, "b": 9.189, "c": 5.454}, "sites": [["Ti", "8c", 0.1382, 0.129, 0.0944], ["O", "8c", 0.0353, 0.7302, 0.11], ["O", "8c", 0.1829, 0.5103, 0.3511]], "relaxed_in": "r²SCAN", "starting_structure": "a measured one from the Crystallography Open Database"}, "ground_state": {"method": "r²SCAN", "program": "dft", "energy_above_hull_meV_per_atom": 0, "magnetic_order": "none"}, "notes_on_the_results": {"notes": ["No barrier is given for interstitial O, since the search in the learned potential failed to reach the saddle of a hop that may decide the barrier, and a second search, in PET-OMat, gave no sound path either. So DFT had no sound path to calculate. The search ran in the learned potential PET-MAD, in a supercell of 96 atoms that repeats every 10.7 Å, with the crystal's lattice held. The interstitial and its saddles were then relaxed again in a cell of 288 atoms (13.8 Å), whose energies are given. The potential has no notion of charge. The interstitial can rest in several forms. Form A is at (0.47, 0.31, 0.46), with 2 Ti at 1.98 Å and 1 O at 1.45 Å. Form B, which is 0.04 eV higher, is at (0.35, 0.30, 0.13), with 2 Ti at 1.98 to 2.04 Å and 1 O at 1.46 Å. Form C, which is 0.09 eV higher, is at (0.10, 0.45, 0.27), with 2 Ti at 1.99 to 2.07 Å and 1 O at 1.45 Å. Energies are counted from the interstitial's lowest form. The interstitial's lowest hops are one from form A to form B, in which 2 atoms move together, by 0.93 and 0.86 Å, with its saddle at 0.14 eV; one from form B to form C, in which 2 atoms move together, by 3.11 and 0.86 Å, at 1.12 eV; one from form A to form C, in which 2 atoms move, but not in step, by 2.26 and 0.93 Å, at 1.38 eV; one from form B to form C, in which 2 atoms move, but not in step, by 2.57 and 2.32 Å, at 1.53 eV; one from form A to form B, in which 2 atoms move, but not in step, by 2.57 and 2.41 Å, at 1.59 eV. Of 51 candidate hops, 9 were followed to a saddle. The search dropped 12 of the 51 beforehand, for lying over about 5 eV halfway or for sliding to another resting place. As the potential relaxes them, without DFT, the hops that it followed to a saddle cross the crystal along a at 1.38 eV, which is at best an upper limit. That figure doesn't count as a value. Halfway along, and roughly relaxed by the potential in the smaller cell, one hop whose saddle wasn't reached lies at 0.31 eV. The search broke down there, so that is no result. Its band had its highest image at 16.90 eV when given up, which is no result either. The search was then repeated with PET-OMat as the potential. As the potential relaxes them, without DFT, the hops that it followed to a saddle cross the crystal along a at 0.78 eV, which fails a check and may be far off. That figure doesn't count as a value. Halfway along, and roughly relaxed by the potential in the smaller cell, 2 hops whose saddles weren't reached lie at 0.15 eV and 0.24 eV. The search broke down there, so that is no result. Their bands had their highest images at 25.79 eV and 25.59 eV when given up, which is no result either. Every barrier, place, length and energy here, but the perfect crystal's, comes from structures that the learned potential relaxed and DFT didn't. Fixed settings of the search for hops, unless a run says otherwise: BFGS relaxes the defect's forms to 0.015 eV/Å or for 150 steps, whichever comes first. Each hop is first relaxed halfway along, in up to 5 of the roomiest ways past the atoms in between. Only hops that may bear on a barrier, and a few more, get a band, by one of those ways. Another way gets one only if its middle lies below that band's top, so a lower way can be missed. A band starts with 5 to 9 images between its ends, and has springs of 1 eV/Å² and the improved tangent. FIRE moves it to 0.3 eV/Å or for 25 steps, and then, with its top image climbing and looser limits for the others, to 0.04 eV/Å or for 80 steps. A band that passes a resting place is split there. A top image that hasn't settled is then moved on its own, by BFGS. A hop is given up if its ends relax to other places, if over 0.12 eV/Å is left on its top image, or if an atom jumps over 2.2 Å between images. In a larger cell BFGS relaxes each form and saddle to 0.01 eV/Å or for 110 steps, with a saddle kept from moving along its unstable mode, or along its band if none is found. It counts as lost there if its fastest atom's distance to one of its 4 nearest neighbours changes by over 0.3 Å. Any band still running 120 minutes into the search is stopped, and so is any relaxation at 180 minutes. Fixed settings of the denser bands in PET-MAD: up to 12 hops that still have no saddle, and may decide the easiest path or the barrier that was asked for, get such bands from two starts, and keep the lower. Those have 7 to 35 images between their ends, whatever number the run has set, and springs of 5 eV/Å². FIRE moves them whole for up to 250 steps, and only then do their top images climb, by BFGS. They are given up 220 minutes into the search, and in this potential the search's other two limits on time are 180 minutes longer than usual. Within one search, any second potential only recalculates the energies, with no atom moved, and its figures aren't given here."]}, "run_times": {"this_calculation": ["The learned potential PET-MAD, relaxations and nudged elastic bands for an interstitial's hops, then single points of the smaller cell in PET-OMat (97 atoms, at least 9 paths, minima and saddles relaxed again with 289 atoms): 4.2 h on 16 vCPUs (Intel Xeon).", "The learned potential PET-OMat, relaxations and nudged elastic bands for an interstitial's hops, then single points of the smaller cell in PET-MAD (97 atoms, at least 15 paths, minima and saddles relaxed again with 289 atoms): 4.2 h on 16 vCPUs (AMD EPYC).", "Together these used 135 vCPU-hours."]}}